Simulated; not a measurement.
{"formula": "Li2Ti2CoIrSi2", "space_group": "P-4m2", "property": "refractive index and optical absorption", "method": {"name": "r²SCAN by independent particles, moved to HSE06's gap, without excitons, local fields, phonons or spin–orbit coupling", "program": "dft", "known_error": "In our tests on 54 crystals with direct gaps over 1.2 eV, it missed the refractive index measured below the gap by 3% on average, while Abbe numbers were about a quarter too high, and absorption near the edge was often only half the measured."}, "notes": ["The onsets share the error of HSE06's gap. In our tests on eight compounds of Cr, Fe, Co or Ni without moments, HSE06's gap was always wider than the measured one, by 0.5 to 2.3 eV, about as much as it lay above plain r²SCAN's.", "The remaining notes are on the crystal's structure and ground state.", "r²SCAN puts the magnetic metals Cr, Fe and Co too low in energy beside many of their compounds, so one that has been made can seem unstable, most of all where that element is among its competing phases.", "In an intermetallic compound, boride, carbide or silicide of a transition metal, the gap in r²SCAN can be too wide as well as too narrow."], "caution": "Some of these results are doubtful; see the notes after them.", "structure": {"cell": {"a": 4.116, "c": 5.864}, "sites": [["Li", "1a", 0, 0, 0], ["Li", "1c", 0.5, 0.5, 0.5], ["Ti", "2g", 0, 0.5, 0.2355], ["Co", "1b", 0.5, 0.5, 0], ["Ir", "1d", 0, 0, 0.5], ["Si", "2g", 0, 0.5, 0.7574]], "relaxed_in": "r²SCAN", "starting_structure": "a calculated one from the Open Quantum Materials Database"}, "values": {"refractive_index_at_long_wavelengths": 4.08, "electronic_permittivity": 16.7, "refractive_index_at_589_nm": 5.52, "refractive_index_at_589_nm_by_polarisation": {"across c": 5.5, "along c": 5.55}, "birefringence_at_long_wavelengths": 0.026, "birefringence_at_589_nm": 0.05, "abbe_number": null, "onset_of_direct_absorption_at_1_per_μm_eV": 2.03, "onset_above_band_gap_eV": 0.28, "onset_of_direct_absorption_at_10_per_μm_eV": 2.22, "direct_absorption_at_589_nm_per_μm": 3.9, "efficiency_of_an_ideal_solar_cell_0.5_μm_thick_by_direct_absorption_percent": 18.6}, "ground_state": {"method": "r²SCAN", "program": "dft", "energy_above_hull_meV_per_atom": 10, "magnetic_order": "none"}, "notes_on_the_results": {"notes": ["Every transition is moved up by 0.42 eV, which makes the least direct gap 2.00 eV, as in HSE06. The band gap in HSE06 is 1.75 eV, and without phonons nothing is absorbed between the two.", "The transition across r²SCAN's least direct gap, at A, is allowed: its Kane energy 2|p|²/m is 1.0 eV, as a mean over polarisations (0.00 across c and 3.1 along c).", "The polarisations' onsets lie close together: their spread, from where one reaches 1 per μm to where all do, is 0.04 eV.", "Up to 9 eV, the mean ε₂, smoothed, has peaks of 33 at 2.9 eV, 21 at 4.6 eV and 12 at 6.4 eV.", "Light of 589 nm lies above the direct gap, so the index there is the real part of a complex one, which we haven't tested and which can change fast with the wavelength. The mean index rises by 1.5196 from 656 to 486 nm, for an Abbe number of 3.0, which doesn't count, since the crystal absorbs at or near those wavelengths.", "Sunlight (AM1.5G) offers 21.0 mA/cm² above the band gap of 1.75 eV, of which a film 500 nm thick on a mirror, with no reflection at its front, absorbs 14.0. With only the radiative loss of a perfect absorber with that gap, a film's efficiency would be 18.6%."]}, "run_times": {"this_property": ["HSE06 single point with band energies (8 atoms, 245 k-points, bands at 5 k-points): 85 s on 16 vCPUs (Intel Xeon).", "r²SCAN single point with independent-particle optics, 2 runs (8 atoms, 150 k-points): 6 s (1 k-point for the optics, 32 empty bands) and 4.6 min (43 empty bands) on 4 vCPUs.", "Together these used 41 vCPU-minutes."]}}